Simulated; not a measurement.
{"fragment": "MoF6", "formula": "MoF6", "covered_by": "F*, 12 in the cell, or 10.8 a nm²", "face": "Mo(321)", "about": "Part of a network of reactions for the thermal atomic layer deposition of Mo on itself. The slab was cut from the crystal at rev-vdW-DF2's lattice (a = 3.149 Å), and is 8.2 Å thick, with its lowest 45% of atoms held. It has narrow (110) terraces, between close-packed steps. In rev-vdW-DF2's tests of this slab with Cl, CO and an adatom, a finer k-mesh than the energies' moved an energy of adsorption by up to 0.02 eV (0.9%), a wider cell (where the site was the same) by 0.010 eV (0.5%), and more held layers by 0.007 eV (0.4%), where the percentages are of those energies' mean size.", "method": "Plane-wave PAW DFT in our DFT code. rev-vdW-DF2 made the structures and vibrations, from starts that learned potentials proposed, and r²SCAN+rVV10, optB88-vdW and RPBE are single points on those structures. optB88-vdW is close kin to rev-vdW-DF2, so their agreement shows little. RPBE has no dispersion, so it binds large fragments too weakly, to the slab and to each other. A star marks what is adsorbed. Energies are electronic, with no zero-point energy unless they say so. PET-MAD ran with D3 dispersion. The slab is Mo66, with its lowest 30 atoms held, in a cell of 1.11 nm² by 30 Å, with a dipole correction. Its k-mesh is 2×2 shifted for structures and 3×3 for energies, which are extrapolated from a Gaussian smearing of 0.2 eV. Each energy had a search for lower electronic states. rev-vdW-DF2's also tested for a magnet, and the other methods have spin only where it found one. In a bond or a structure the slab's atoms are marked (s) and the layer's (l), and z is from the slab's highest atom under the layer alone. Atoms count as bonded within 1.22 times the sum of their covalent radii plus 0.1 Å, and hollows of different stacking aren't told apart. Wavenumbers are with the slab held still, so by the reduced mass the stretch of a bond to one of its atoms is too low, by up to about half where that atom is much the lighter. The layer is held still too, so the stretch of a heavy atom's bond to one of its light atoms can be several times too low. The layer's copies are spectators, and whatever the equation names is added to them. Every structure has that same count, which stay whole on the slab but are arranged anew, and its energy is taken against the layer alone, as its own search arranged it, which needn't be the lowest way. What is added can squeeze the spectators into the rest of a small cell, which can cost more than on a wide face at this coverage. Only a metal atom that is added, bare or in a complex, may bond to spectators, and not if one of its ligands is their like. Any other bond to one counts as another species, and so as another step. Whether such a layer would form, or last at a process's temperature, isn't tested here.", "the_layer_alone_in_rev-vdW-DF2": {"copies_by_their_bonds": {"F to 2 Mo": 6, "F to 3 Mo": 6}}, "known_errors": ["Against 9 binding energies of H, O and small molecules on Ru, Rh and Ir, derived from measurements, the mean absolute error was 0.33 eV (29% of the mean size) in rev-vdW-DF2, 0.49 (43%) in r²SCAN+rVV10, 0.33 (29%) in optB88-vdW and 0.29 (25%) in RPBE. In rev-vdW-DF2, all of them were too strong. RPBE's error is mostly that of NH₃ and two alkanes, which it binds too weakly or not at all. In rev-vdW-DF2, 7 differences between them of over 0.2 eV (0.61 on average) were 25% off, and 100% had the right sign. So rev-vdW-DF2 missed our pass mark (0.2 eV and 25%, with differences under 50% off and 85% right in sign). Trends between faces are barely tested. No measured case had a halogen, a precursor or a large ligand, or was on Mo or a compound.", "In all 26 whole reactions that were checked against tabulated enthalpies (of metal halides, carbonyls and RuO₄), all four methods put the way from the gaseous precursor to the film too far uphill, by a mean 1.6 to 1.9 eV a molecule (47% to 57% of the mean size). Their spread doesn't show this error, and how it's shared among the steps is unknown.", "That check is of clean faces. Among spectators only two values were checked, water's binding among O on Ru and CO's barrier to burning among O on Rh (with 0.44 of a layer, against the measured 0.5), and the mean absolute error was 0.18 eV (20% of the mean size) in rev-vdW-DF2, 0.33 (37%) in r²SCAN+rVV10, 0.18 (21%) in optB88-vdW and 0.27 (30%) in RPBE. These are too few for a pass.", "A lower arrangement may exist. A fragment that is no step's reactant has seldom had such a start.", "Of 161 random states and tops on covered faces, a search twice as long from another seed found one lower by over 0.1 eV for 29 (18%), by 1.12 eV at most, and only a higher one for 25. It found one for 1 of the 2 that had none.", "In 14 random cases with no spin in the narrower cells, VASP's r²SCAN+rVV10 gave the saddles' heights over their two ends within 0.008 eV of this program's on average (1.0% of their mean size), and 0.04 eV at worst."], "search": "The learned potential PET-MAD relaxed 56 starts, and then 48 changes to the lowest. The starts brought the free molecule down onto the layer or into a hole in it, or took its poses from the clean face, so a lower form may lie behind a barrier. Some were set aside, as it broke up (10 starts). Another learned potential relaxed the lowest again. DFT relaxed 6 of the proposed structures.", "reaction": "MoF6(g) → MoF6*", "its_energy_eV": {"covered": {"rev-vdW-DF2": -0.78, "r²SCAN+rVV10": -1.5, "optB88-vdW": -1.03, "RPBE": 0.36, "range": "1.86 eV, 203% of their mean size (0.72 eV without RPBE)", "signs": "differ, but only by RPBE's"}}, "in_rev-vdW-DF2": {"bonded": "F to 1 Mo; F to 2 Mo", "bonds_to_the_slab_Å": {"F5–Mo(s)": [2.38], "F6–Mo(s)": [2.46, 2.49]}, "own_bonds_Å": {"Mo1–F2": 1.84, "Mo1–F3": 1.83, "Mo1–F4": 1.85, "Mo1–F5": 2.05, "Mo1–F6": 2.06, "Mo1–F7": 1.85}, "bader_charge_e": -0.79, "bader_charges_e": {"Mo1": 2.78, "F2": -0.55, "F3": -0.54, "F4": -0.54, "F5": -0.7, "F6": -0.7, "F7": -0.54}, "work_function_eV": {"the_layer_alone": 5.55, "with_it": 6.28}, "moment_of_the_cell_μB": 0.98, "wavenumbers_cm-1": "33 45 51 71 89 117 126 142 158 205 228 242 246 256 266 345 355 607 652 682 704", "to_the_nearest_spectators_Å": ["F3–F(l) 2.57", "F6–F(l) 2.66", "F5–F(l) 2.70"], "structure_Å": "Mo1 0.00 0.00 3.13; F2 -1.36 -1.10 2.55; F3 1.39 1.15 3.47; F4 -1.08 0.82 4.39; F5 1.19 -0.70 1.62; F6 -0.62 1.25 1.63; F7 0.61 -1.28 4.33; Mo(s) 1.28 -1.15 -0.71; Mo(s) -0.74 0.70 -0.80; Mo(s) 0.16 2.92 0.00; F(l) 1.71 2.55 1.34; F(l) -2.80 0.72 0.20; F(l) 1.25 -3.03 0.25"}, "notes": ["On the clean face it relaxed to MoF4* + 2 F*."], "doubts": ["Some of these results are doubtful; see the notes after them."], "notes_on_the_results": {"doubts": ["On PET-MAD 10 of 56 starts of MoF6* broke up, so it may split where it reaches the slab, as most of those starts put it in a ready hole in the layer. Its state is only the lowest that stayed whole."]}, "run_times": ["a search for a fragment's layers with the learned potential PET-MAD (92 atoms): 2,393 s on 16 vCPUs (AMD EPYC).", "anneals by molecular dynamics, and relaxations with a learned potential, and not DFT (78 atoms): 131 s on one shared H100.", "relaxations with a learned potential, and not DFT, 2 runs (78 to 85 atoms): 2 to 3 s each on one shared H100.", "rev-vdW-DF2 relaxation of a slab in our DFT code, 10 runs (78 to 85 atoms): 88 to 412 s each on 16 vCPUs (AMD EPYC, Intel Xeon).", "rev-vdW-DF2 single point on a slab in our DFT code, with a search for lower electronic states, 8 runs (78 to 85 atoms): 40 to 2,349 s each on 16 vCPUs (AMD EPYC, Intel Xeon).", "a search for a fragment's poses with the learned potential PET-MAD (73 atoms): 2,243 s on 16 vCPUs (Intel Xeon).", "a search for a fragment's poses among spectators with the learned potential PET-MAD (85 atoms): 681 s on 16 vCPUs (Intel Xeon).", "r²SCAN+rVV10 single point on a slab in our DFT code, with a search for lower electronic states, 4 runs (78 to 85 atoms): 185 to 2,181 s each on 16 vCPUs (AMD EPYC, Intel Xeon).", "optB88-vdW single point on a slab in our DFT code, with a search for lower electronic states, 4 runs (78 to 85 atoms): 50 to 508 s each on 16 vCPUs (AMD EPYC).", "RPBE single point on a slab in our DFT code, with a search for lower electronic states, 4 runs (78 to 85 atoms): 63 to 499 s each on 16 vCPUs (AMD EPYC, Intel Xeon).", "rev-vdW-DF2 force constants of an adsorbate by finite differences in our DFT code, 2 runs (85 atoms): 563 to 904 s each on 16 vCPUs (AMD EPYC).", "rev-vdW-DF2 relaxation with a molecule's height held in our DFT code, with the learned potential PET-MAD choosing the steps, 2 runs (85 atoms): 217 to 1,026 s each on 16 vCPUs (Intel Xeon)."]}